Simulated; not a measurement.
{"formula": "CaNiSn3", "space_group": "Cmmm", "property": "Mössbauer parameters", "of": {"nucleus": "119Sn"}, "method": {"name": "r²SCAN", "program": "dft", "known_error": "In our tests its isomer shifts missed 27 measured ones by 0.12 mm/s on average, and its splittings were typically a quarter off, and too large for tin(II)."}, "notes": ["The parameters are for atoms at rest. Velocities are for the γ ray of 23.87 keV. The splitting has the sign of eQVzz, for the excited level's tabulated quadrupole moment Q of −132 mb (Stone, IAEA, INDC(NDS)-0833, 2021). A site's number counts its element's sites in the structure's order.", "The isomer shift is against CaSnO₃ or SnO₂, from the density at the nucleus by a straight line that is fitted to the measured shifts of 27 sites. How well it ranks similar crystals hasn't been tested.", "Spin–orbit coupling is left out, which can move the gradients at and beside Sn. In our tests it moved some heavy elements' by next to nothing, and Bi's in Bi₂Se₃ by over half.", "Where the asymmetry is near 1, the signs and Vzz's axis say little."], "caution": "The crystal's structure or ground state is in some doubt; see the notes after the results.", "structure": {"cell": {"a": 4.463, "b": 23.967, "c": 4.479}, "sites": [["Ca", "4i", 0, 0.1684, 0], ["Ni", "4j", 0, 0.3896, 0.5], ["Sn", "4i", 0, 0.4401, 0], ["Sn", "4j", 0, 0.0602, 0.5], ["Sn", "4j", 0, 0.2864, 0.5]], "relaxed_in": "r²SCAN", "starting_structure": "a calculated one from the Alexandria database"}, "values": {"sites": {"Sn1": {"isomer_shift_mm_per_s": 1.96, "quadrupole_splitting_mm_per_s": -1.4, "Vzz_1e21_V_per_m2": 16.9, "asymmetry": 0.06, "Vzz_axis": "along a"}, "Sn2": {"isomer_shift_mm_per_s": 1.97, "quadrupole_splitting_mm_per_s": -1.39, "Vzz_1e21_V_per_m2": 16.7, "asymmetry": 0.08, "Vzz_axis": "along c"}, "Sn3": {"isomer_shift_mm_per_s": 1.93, "quadrupole_splitting_mm_per_s": -0.81, "Vzz_1e21_V_per_m2": 8.79, "asymmetry": 0.86, "Vzz_axis": "along a"}}, "mean_isomer_shift_mm_per_s": 1.95}, "ground_state": {"method": "r²SCAN", "program": "dft", "energy_above_hull_meV_per_atom": 0, "magnetic_order": "none"}, "notes_on_the_results": {"notes": ["By Löwdin's projections, Sn1's valence shell holds 1.44 s and 2.74 p electrons, of which the p orbital along the axis of Vzz holds 0.82 electrons, and the two across it 0.96 each on average; Sn2's valence shell holds 1.44 s and 2.75 p electrons, of which the p orbital along the axis of Vzz holds 0.82 electrons, and the two across it 0.96 each on average; Sn3's valence shell holds 1.41 s and 3.05 p electrons, of which the p orbital along the axis of Vzz holds 0.90 electrons, and the two across it 1.07 each on average. These counts move charge from anions to cations, so they compare only between sites with like neighbours, and to about 0.03 electron. In our tests an imbalance of under 0.2 electron followed the gradient poorly. In a few test crystals an s electron was worth about +3.6 mm/s of shift, and a p electron −0.4.", "The remaining notes are on the crystal's structure and ground state.", "Learned potentials relaxed some other structures of this formula and put them higher, and DFT didn't calculate them, so one may still be lower."]}, "run_times": {"this_property": ["r²SCAN single point with electric field gradients, 2 runs (10 atoms): 18 s (800 k-points) and 32 s (1,800 k-points) on 16 vCPUs (AMD EPYC).", "r²SCAN single point (10 atoms, 432 k-points): 50 s on 4 vCPUs (AMD EPYC).", "Together these used 17 vCPU-minutes."]}}